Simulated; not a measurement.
{"formula": "IrPd4Pt4", "space_group": "I4/mmm", "property": "relaxed structure and formation energy", "method": {"name": "r²SCAN", "program": "dft", "known_error": "On alloys and other crystals with few anions or none in our tests, it missed measured formation enthalpies by 0.05 eV per atom and volumes by 1.5% on average. Its competing phases and elements may have used any of our builds. Put on one zero, their energies agreed within 0.13 meV per atom in nine of ten, but about one magnetic run in fifty ended in another state."}, "notes": ["A learned potential took the relaxation's first steps, and DFT finished it. No distortion of lower symmetry was looked for, except any that an order of spins or orbitals brings, so the crystal may be unstable against one.", "The values with spin–orbit coupling rest on a further run, with no atom moved and the spins started along c. All the others leave it out.", "The hull is built from a list of measured and predicted phases of these elements, in the same method. Most of those were relaxed by a learned potential and then loosely by DFT, which in a few left the potential's cell as it was.", "In our tests the cohesive energies of 22 transition metals missed by 0.4 eV per atom on average, and a compound carries its elements' errors in proportion.", "The states at the Fermi level are averaged over about 0.1 eV.", "The formation energy is relative to fcc Ir, fcc Pd (ferromagnetic in r²SCAN, unlike the real metal; the moments lower that metal by about 10 meV per Pd atom) and fcc Pt.", "Our list of phases has no other structure of this formula, so none was compared.", "The magnetic orders were compared without spin–orbit coupling, which is strong on Ir, and can change which is lowest.", "r²SCAN can give a metal moments that are too large, or that the real one lacks, and can choose the wrong order."], "structure": {"cell": {"a": 8.329, "c": 3.9}, "sites": [["Ir", "2a", 0, 0, 0], ["Pd", "8i", 0.3318, 0, 0], ["Pt", "8h", 0.3351, 0.3351, 0]], "relaxed_in": "r²SCAN", "before_relaxation": {"source": "a calculated one from the Alexandria database", "space_group": "I4/mmm", "cell": {"a": 8.35, "c": 3.967}, "sites": [["Ir", "2a", 0, 0, 0], ["Pd", "8i", 0.3318, 0, 0], ["Pt", "8h", 0.3349, 0.3349, 0]]}}, "values": {"formation_energy_eV_per_atom": 0.031, "energy_above_hull_meV_per_atom": 66, "cohesive_energy_eV_per_atom": 5.11, "band_gap_eV": 0.0, "states_at_fermi_level_per_eV_per_atom": 1.39, "unenhanced_sommerfeld_coefficient_mJ_per_K2_per_mol_of_atoms": 3.27, "density_g_per_cm3": 17.16, "volume_Å3_per_atom": 15.03, "magnetic_order": "ferromagnetic", "kind_of_order_is_decided_in_this_method": true, "net_moment_μB_per_formula_unit": 3.97, "formation_energy_with_spin_orbit_eV_per_atom": 0.024, "band_gap_with_spin_orbit_eV": 0.0, "states_at_fermi_level_with_spin_orbit_per_eV_per_atom": 1.48, "dimensions_of_bonding": 3, "is_polar": false, "nearest_neighbours_Å": {"Ir–Pt": 2.75, "Pt–Pt": 2.75, "Pd–Pt": 2.76}, "neighbours": {"Ir": "8 Pt at 2.75 Å and 4 Pd at 2.76 Å [cuboctahedron]", "Pd": "6 Pt (4 at 2.76 and 2 at 2.79 Å), 1 Ir at 2.76 Å and 5 Pd (4 at 2.78 and 1 at 2.80 Å) [cuboctahedron]", "Pt": "4 Pt (2 at 2.75 and 2 at 2.80 Å), 2 Ir at 2.75 Å and 6 Pd (4 at 2.76 and 2 at 2.79 Å) [cuboctahedron]"}, "shortest_distances_of_other_pairs_Å": {"Ir–Ir": 3.9}, "lowest_mixture_of_other_formulas": [{"formula": "PdPt", "space_group": "R-3m", "share_of_atoms": 0.889, "formation_energy_eV_per_atom": -0.04, "structure_is_from": "the Materials Project"}, {"formula": "Ir", "share_of_atoms": 0.111}], "energy_above_that_mixture_meV_per_atom": 66}, "notes_on_the_results": {"notes": ["Spin–orbit coupling takes its largest spin moment from 0.71 to 0.32 μB."]}, "run_times": {"relaxation_and_ground_state": ["The learned potential PET-MAD, first guess at the structure, which DFT may not use (9 atoms): 13 s on 4 vCPUs (Intel Xeon).", "r²SCAN single point, 7 runs (9 atoms): from 18 s (320 k-points, light settings) to 74 s (648 k-points, spin-polarised) on 4 vCPUs (Intel Xeon), summing to 4.3 min.", "r²SCAN single point, 6 runs (18 atoms, spin-polarised): from 9 s (160 k-points, light settings) to 21 s (324 k-points) on 16 vCPUs, summing to 86 s.", "r²SCAN relaxation, 3 runs (spin-polarised, 5 steps): from 13 s (9 atoms, 320 k-points) to 28 s (18 atoms, 180 k-points) on 16 vCPUs (AMD EPYC), summing to 64 s.", "r²SCAN single point with band energies (9 atoms, 648 k-points, bands at 159 k-points, spin-polarised): 20 s on 16 vCPUs (AMD EPYC).", "r²SCAN single point with density of states (9 atoms, 192 k-points, 1,536-point k-mesh for the density of states, spin-polarised): 28 s on 16 vCPUs (Intel Xeon).", "r²SCAN+SOC single point with density of states (9 atoms, 192 k-points, 1,536-point k-mesh for the density of states): 24 s on 16 vCPUs (AMD EPYC).", "Together these used 77 vCPU-minutes."]}}